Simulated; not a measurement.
{"formula": "BaBeCl4", "space_group": "Pnna", "property": "refractive index and optical absorption", "method": {"name": "r²SCAN+rVV10 by independent particles, moved to HSE06's gap, without excitons, local fields, phonons or spin–orbit coupling", "program": "dft", "known_error": "In our tests on 54 crystals with direct gaps over 1.2 eV, it missed the refractive index measured below the gap by 3% on average, while Abbe numbers were about a quarter too high, and absorption near the edge was often only half the measured."}, "notes": ["The onsets rest on HSE06's gap, which is too narrow in such halides, and leave out excitons, which lower a real edge and so take back part of that error. In our tests on five, that gap lay from 1.5 eV under the measured edge of absorption to 0.3 above it.", "The remaining notes are on the crystal's structure and ground state.", "The gap of a halide in r²SCAN+rVV10 is typically 25 to 35% too narrow, by our tests."], "structure": {"cell": {"a": 6.908, "b": 9.678, "c": 9.265}, "sites": [["Ba", "4d", 0.1796, 0.25, 0.25], ["Be", "4c", 0.25, 0, 0.6818], ["Cl", "8e", 0.0162, 0.0382, 0.8111], ["Cl", "8e", 0.1812, 0.667, 0.9389]], "relaxed_in": "r²SCAN+rVV10", "starting_structure": "a guess, made by putting other elements into another crystal's structure, and relaxing or resizing it with learned potentials"}, "values": {"refractive_index_at_long_wavelengths": 1.71, "electronic_permittivity": 2.92, "refractive_index_at_589_nm": 1.73, "refractive_index_at_589_nm_by_polarisation": {"along a": 1.74, "along b": 1.73, "along c": 1.72}, "birefringence_at_long_wavelengths": 0.017, "birefringence_at_589_nm": 0.018, "abbe_number": 52, "onset_of_direct_absorption_at_1_per_μm_eV": 7.29, "onset_above_band_gap_eV": 0.41, "onset_of_direct_absorption_at_10_per_μm_eV": 7.7, "direct_absorption_at_589_nm_per_μm": 0, "efficiency_of_an_ideal_solar_cell_0.5_μm_thick_by_direct_absorption_percent": 0.0}, "ground_state": {"method": "r²SCAN+rVV10", "program": "dft", "energy_above_hull_meV_per_atom": 6, "magnetic_order": "none"}, "notes_on_the_results": {"notes": ["Every transition is moved up by 0.94 eV, which makes the least direct gap 6.88 eV, as in HSE06. That is also its band gap.", "The transition across r²SCAN+rVV10's least direct gap, at Γ, is forbidden or nearly so: its Kane energy 2|p|²/m is under 0.01 eV. The first transition at that point whose mean Kane energy is 1 eV or more lies 0.69 eV higher.", "Direct absorption that is under 1 per μm, but can still matter in a thick piece, begins at the least direct gap of 6.88 eV.", "Some polarisation reaches 1 per μm at 7.23 eV, and at 7.42 eV all of them do, a spread of 0.20 eV. By axis, it is first reached at 7.40 eV along a, 7.42 eV along b and 7.23 eV along c.", "Up to 14 eV, the mean ε₂, smoothed by 0.1 eV, has peaks of 4.9 at 9.5 eV and 4.4 at 11.8 eV.", "The remaining notes are on the crystal's structure and ground state.", "The crystal lies 6 meV per atom above another structure of this formula, one built by analogy with a form of SrBeF₄, in space group P2_1/c."]}, "run_times": {"this_property": ["HSE06 single point with band energies (24 atoms, 12 k-points, bands at 6 k-points): 27 s on 16 vCPUs (Intel Xeon).", "r²SCAN+rVV10 single point with independent-particle optics (24 atoms, 36 k-points, 221 bands, k·p interpolation between the k-points): 3.0 min on 4 vCPUs (Intel Xeon).", "r²SCAN+rVV10 single point with independent-particle optics (24 atoms, 36 k-points, 1 k-point for the optics, 91 empty bands): 40 s on 16 vCPUs (Intel Xeon).", "Together these used 30 vCPU-minutes."]}}